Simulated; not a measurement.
{"formula": "Ti2Ta4Ge3C3", "space_group": "C2/c", "property": "electric field gradients and quadrupole couplings", "method": {"name": "r²SCAN", "program": "dft", "known_error": "In our tests on 74 crystals, 83 quadrupole couplings of various elements lay typically 10% from the measured ones, and within 25% four times in five, though small ones can be far off."}, "notes": ["The gradients are for atoms at rest. Vzz is the tensor's principal value of largest size. A coupling is the size of eQVzz/h, for the isotope's tabulated quadrupole moment Q (Stone, IAEA, INDC(NDS)-0833, 2021). A site's number counts its element's sites in the structure's order.", "Spin–orbit coupling is left out, which can move the gradients at and beside Ta. In our tests it moved some heavy elements' by next to nothing, and Bi's in Bi₂Se₃ by over half."], "structure": {"cell": {"a": 9.498, "b": 5.507, "c": 13.073, "beta": 104}, "sites": [["Ti", "8f", 0.0519, 0.0821, 0.909], ["Ta", "8f", 0.1142, 0.4143, 0.0929], ["Ta", "8f", 0.2204, 0.4177, 0.407], ["Ge", "4e", 0, 0.5954, 0.25], ["Ge", "8f", 0.161, 0.0784, 0.2503], ["C", "4c", 0.25, 0.25, 0], ["C", "8f", 0.0824, 0.2473, 0.5]], "relaxed_in": "r²SCAN", "starting_structure": "a calculated one from the Open Quantum Materials Database"}, "values": {"sites": {"Ti": {"Vzz_1e21_V_per_m2": -0.32, "asymmetry": 0.58, "Vzz_axis": "at 61° to its shortest bond (to C)", "isotope": "49Ti", "quadrupole_coupling_size_MHz": 1.91, "highest_NQR_line_MHz": 0.394}, "Ta1": {"Vzz_1e21_V_per_m2": 3.69, "asymmetry": 0.37, "isotope": "181Ta", "quadrupole_coupling_size_MHz": 283, "highest_NQR_line_MHz": 59.7}, "Ta2": {"Vzz_1e21_V_per_m2": 3.58, "asymmetry": 0.59, "isotope": "181Ta", "quadrupole_coupling_size_MHz": 275, "highest_NQR_line_MHz": 56.6}, "Ge1": {"Vzz_1e21_V_per_m2": -15.8, "asymmetry": 0.21, "isotope": "73Ge", "quadrupole_coupling_size_MHz": 74.9, "highest_NQR_line_MHz": 12.4}, "Ge2": {"Vzz_1e21_V_per_m2": -15.5, "asymmetry": 0.26, "isotope": "73Ge", "quadrupole_coupling_size_MHz": 73.6, "highest_NQR_line_MHz": 12.2}, "C1": {"Vzz_1e21_V_per_m2": 0.25, "asymmetry": 0.3}, "C2": {"Vzz_1e21_V_per_m2": -0.23, "asymmetry": 0.35}}}, "ground_state": {"method": "r²SCAN", "program": "dft", "energy_above_hull_meV_per_atom": 0, "magnetic_order": "none"}, "notes_on_the_results": {"notes": ["At Ta1, Ta2, Ge1, Ge2, C1 and C2, a coarser mesh of k-points may change the gradient by up to a quarter, or by 0.04 × 10²¹ V/m² where it is small."]}, "run_times": {"this_property": ["r²SCAN single point with electric field gradients, 2 runs (24 atoms): 15 s (288 k-points) and 43 s (576 k-points) on 16 vCPUs."]}}